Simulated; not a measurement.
{"formula": "CeRhAs", "space_group": "Cmcm", "property": "relaxed structure and ground state", "method": {"name": "r²SCANh", "program": "dft", "in_general": "The crystal is relaxed with density functional theory in a plane-wave PAW code, using r²SCANh, a hybrid of r²SCAN with a tenth of exact exchange, with spin. DFT starts from a learned potential's guess (PET-MAD or PET-OMat) where that lies near the starting structure, and from the starting structure too where the guess goes far. A few collinear magnetic orders are tried wherever a moment survives, and the relaxation keeps the starting symmetry unless such an order lowers it. All this is at 0 K, for perfectly ordered crystals, without zero-point energy, spin–orbit coupling, a Hubbard U or long-range dispersion forces. Here r²SCAN relaxes each crystal first and searches its magnetic orders. r²SCANh then relaxes it again on a coarser k-mesh, and its energy is corrected to the usual mesh by the change that r²SCAN shows between the two. That leaves an error of about 2 meV per atom in an insulator, and up to 20 in a metal. Where both functionals give a crystal no moments and a gap of over 0.15 eV, and r²SCAN shows that the coarser mesh displaces its structure, that is corrected in the same way.", "caveats": ["Elemental Ce has several states of the f electrons in r²SCANh, and we haven't checked that the lowest is found. So a formation energy is less sure than usual."]}, "notes": ["Ce's 4f electrons are in the valence. Functionals often place such levels poorly, and we haven't tested r²SCANh on them.", "r²SCANh began from r²SCAN's result, and ran on a coarser k-mesh. Its energy is corrected to the usual mesh by the change that r²SCAN shows between the two, which in a metal leaves it uncertain by 5 to 20 meV per atom.", "Elemental Ce has several states of the f electrons in r²SCANh, and we haven't checked that the lowest is found. So a formation energy is less sure than usual."], "structure": {"cell": {"a": 4.282, "b": 7.268, "c": 8.152}, "sites": [["Ce", "4a", 0, 0, 0], ["Rh", "4c", 0, 0.3279, 0.25], ["As", "4c", 0, 0.6642, 0.25]], "relaxed_in": "r²SCANh", "starting_structure": "a measured one from the Crystallography Open Database", "before_relaxation": {"space_group": "Pnma", "cell": {"a": 7.535, "b": 4.308, "c": 7.365}, "sites": [["Ce", "4c", 0.0018, 0.25, 0.2278], ["Rh", "4c", 0.2212, 0.25, 0.5758], ["As", "4c", 0.2639, 0.25, 0.9125]]}}, "values": {"volume_Å3_per_atom": 21.14, "density_g_per_cm3": 8.32, "formation_energy_eV_per_atom": -1.353, "band_gap_eV": 0.0, "magnetic_order": "ferrimagnetic", "net_spin_moment_μB_per_formula_unit": 0.02, "largest_atomic_spin_moment_μB": 0.95}, "measured": ["The calculation began from the structure of COD 1521878 (Journal of Alloys and Compounds 313, 5, 2000)."], "notes_on_the_results": {"notes": ["Relaxed CeRhAs: space group Cmcm, 6 atoms in the primitive cell, 21.14 Å³ per atom, 8.32 g/cm³", "The crystal began in space group Pnma with 12 atoms in the primitive cell, and ended within 0.03 Å of this higher symmetry.", "Neighbours: Ce has 6 Rh (2 at 3.14 and 4 at 3.21 Å) and 6 As (2 at 3.18 and 4 at 3.19 Å) [CeAs₆ octahedron, angles 83 to 97°]. Rh has 3 As (1 at 2.44 and 2 at 2.45 Å) and 6 Ce (2 at 3.14 and 4 at 3.21 Å) [RhAs₃ trigonal plane]. As has 3 Rh (1 at 2.44 and 2 at 2.45 Å) and 6 Ce (2 at 3.18 and 4 at 3.19 Å).", "DFT ends in this structure both from the starting structure and from a learned potential's guess. Those two relaxations were in r²SCAN, from whose result r²SCANh went on.", "Formation energy: −1.353 eV per atom, from double hcp Ce (space group P6_3/mmc, ferrimagnetic in the lowest state that our search found in r²SCANh; r²SCANh puts this form 228 meV per atom lower than fcc Ce), fcc Rh (space group Fm-3m) and grey As (space group R-3m).", "Magnetism: ferrimagnetic, with a net moment of 0.02 μB per formula unit (μ₀M = 0.003 T). Its opposed Ce moments are equal, as in an antiferromagnet, and it counts as ferrimagnetic only because the cell that was calculated lacks the symmetry that relates their sites in the structure above. Spins are opposed in all of the Ce–Ce pairs at 4.08 Å and in half at 4.22 Å. The moments within atomic spheres, whose radii are about 0.4 of each atom's shortest bond and so grow with it, are Ce ±0.93 μB. This order is the lowest that a search in r²SCAN found from 15 collinear starts. In r²SCAN itself, the best order with opposed spins lies 3.7 meV per Ce below parallel spins.", "This order strains the crystal by up to 0.8% and shifts atoms by up to 0.10 Å, which is averaged out in the structure above.", "r²SCAN had relaxed the crystal to 20.26 Å³ per atom.", "Band gap (r²SCANh): none, so it is a metal. The run keeps the crystal's symmetry, so it would miss a gap that needs orbitals or charges to order."]}, "run_times": {"this_calculation": ["r²SCAN single point, 12 runs (12 atoms): from 40 s (144 k-points, light settings) to 4.7 min (144 k-points, spin-polarised, light settings) on 4 vCPUs (AMD EPYC), summing to 26 min.", "r²SCAN single point, 15 runs: from 37 s (12 atoms, 400 k-points) to 19 min (24 atoms, 180 k-points, spin-polarised) on 16 vCPUs, summing to 52 min.", "r²SCAN single point (24 atoms, 90 k-points, spin-polarised): 10 min on 32 vCPUs (AMD EPYC).", "r²SCAN relaxation, 5 runs (spin-polarised): from 3.0 min (12 atoms, 60 k-points, 11 steps) to 19 min (24 atoms, 192 k-points, 9 steps) on 16 vCPUs (AMD EPYC), summing to 40 min.", "r²SCANh single point, 2 runs (24 atoms, 3×3×3 k-mesh, spin-polarised): 37 to 98 min each on 32 vCPUs.", "r²SCANh single point (12 atoms, 54 k-points): 3.0 min on 16 vCPUs (AMD EPYC).", "PBEsol+U single point, with its SCF unconverged (24 atoms, 6 k-points, spin-polarised): 2.7 min on 4 vCPUs (AMD EPYC).", "PBEsol+U single point, 2 runs (24 atoms, 6 k-points, spin-polarised): 2.6 to 9.3 min each on 4 vCPUs (AMD EPYC).", "PBEsol+U search for the lowest filling of the orbitals (24 atoms, 6 k-points, spin-polarised, light settings): 3.3 min on 4 vCPUs (AMD EPYC).", "r²SCANh relaxation (24 atoms, 3×3×3 k-mesh, spin-polarised, 13 steps): 9.5 h on 32 vCPUs (Intel Xeon).", "r²SCAN single point, with its SCF unconverged (24 atoms, 90 k-points, spin-polarised): 5.5 min on 16 vCPUs (AMD EPYC).", "Together these used 411 vCPU-hours."]}}